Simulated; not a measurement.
{"formula": "LiN3", "space_group": "C2/m", "property": "relaxed structure and ground state", "method": {"name": "rev-vdW-DF2", "program": "VASP 6.6.1", "in_general": "The crystal is relaxed with density functional theory in VASP, a plane-wave PAW code, using rev-vdW-DF2, a nonlocal van der Waals functional, with spin. DFT starts from a learned potential's guess (PET-MAD or PET-OMat) where that lies near the starting structure, and from the starting structure too where the guess goes far. A few collinear magnetic orders are tried wherever a moment survives, and the relaxation keeps the starting symmetry unless such an order lowers it. All this is at 0 K, for perfectly ordered crystals, without zero-point energy, spin–orbit coupling or a Hubbard U. VASP gives the energies, forces and stresses, and our own optimiser moves the atoms and the cell, with the stress corrected for the finite cutoff."}, "values": {"volume_Å3_per_atom": 10.72, "density_g_per_cm3": 1.9, "formation_energy_eV_per_atom": -0.211, "band_gap_eV": 3.66, "least_direct_gap_eV": 4.1, "magnetic_order": "none"}, "structure": {"cell": {"a": 5.538, "b": 3.29, "c": 4.868, "beta": 104.87}, "sites": [["Li", "2a", 0, 0, 0], ["N", "2d", 0, 0.5, 0.5], ["N", "4i", 0.385, 0, 0.2595]], "relaxed_in": "rev-vdW-DF2", "starting_structure": "a calculated one from the Materials Project", "before_relaxation": {"space_group": "C2/m", "cell": {"a": 5.503, "b": 3.269, "c": 4.84, "beta": 104.78}, "sites": [["Li", "2a", 0, 0, 0], ["N", "2d", 0, 0.5, 0.5], ["N", "4i", 0.3846, 0, 0.2592]]}}, "notes_on_the_results": {"notes": ["Relaxed LiN₃: space group C2/m, 4 atoms in the primitive cell, 10.72 Å³ per atom, 1.90 g/cm³", "Neighbours: Li has 6 N (2 at 2.18 and 4 at 2.26 Å) [LiN₆ octahedron, angles 87 to 93°]. N1 has 2 N at 1.18 Å (180° apart). N2 has 1 N at 1.18 Å and 3 Li (1 at 2.18 and 2 at 2.26 Å). The shortest Li–Li distance is 3.22 Å.", "Formation energy: −0.211 eV per atom, from bcc Li (space group Im-3m) and N₂ molecules.", "Magnetism: no moments survive from a start with parallel spins.", "Band gap (rev-vdW-DF2): 3.66 eV, indirect, from the zone-boundary point k = (0, 0, 0.5) to the zone-boundary point k = (1, 0, −0.5). The least direct gap is 4.10 eV, at the zone-boundary point k = (0.5, 0.5, −0.5). Here k is in the reciprocal axes of the conventional cell."]}, "run_times": {"this_calculation": ["VASP, rev-vdW-DF2 single point, 2 runs (4 atoms): 14 s (108 k-points, spin-polarised, light settings) and 22 s (486 k-points) on 16 vCPUs (AMD EPYC).", "The learned potential PET-OMat, finite-difference Hessian to precondition DFT's relaxation (4 atoms): 10 s on 4 vCPUs (AMD EPYC).", "VASP, rev-vdW-DF2 relaxation (4 atoms, 108 k-points, 7 steps): 65 s on 16 vCPUs (Intel Xeon).", "VASP, rev-vdW-DF2 single point with band energies (4 atoms, 196 k-points, bands at 478 k-points): 33 s on 16 vCPUs (AMD EPYC).", "Together these used 36 vCPU-minutes."]}}